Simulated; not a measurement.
{"formula": "Ba2Pd6PtP", "space_group": "C2/m", "property": "orbital make-up of the electronic states", "method": {"name": "r²SCAN, with Löwdin's projections of the states", "program": "our DFT code", "known_error": "In our tests on 61 crystals, our DFT code and VASP agreed within 0.05 eV on a centre and 1 point on a share nine times in ten, but another choice of orbitals often changes a share by 10 to 60% of itself, and typically moves a centre by 0.1 eV, or by 0.3 for an early metal's d and 0.7 for a metal's p."}, "notes": ["Our DFT code projects the states on free atoms' orbitals, made orthogonal by Löwdin's method, and our own script averages over energy, so counts and shares are approximate.", "A shell's centre is the mean energy of the middle 80% of its filled states, over all its element's atoms, and its marks are the means around their 10% and 90% points. Its count includes its share of the bonds, so a formally empty shell has one too.", "Energies are from the Fermi level, and states are counted down to −12 eV, or −17 for Ba 5p and P 3p. A shell may have gaps between its marks, so its centre is a mean and needn't be a level. Weight in a distant band can pull a mark far out, and the centre too.", "Densities of states are of both spins, and are converged to about 5%, except beside narrow peaks and in dips. Those at the Fermi level are averaged over about 0.1 eV, so beside a steep edge they take in its tail.", "The rest of the states lies in shells that aren't named, such as most elements' outer s, or in no orbital, as between the atoms. Most metals' empty p shells aren't projected on, so their neighbours' counts and shares take in part of that weight.", "The empty d shell of Ba is projected on for the shares, and not for the counts.", "The d shell of Ba is wide enough to take in part of the neighbours' states, so its weight at the Fermi level can be too high.", "These states are calculated without spin–orbit coupling, which would split Ba 5p and Pt 5d."], "values": {"filled_shells": {"Ba 5p": {"electrons_per_atom": 6.0, "centre_eV": -13.19, "lower_mark_eV": -13.4, "upper_mark_eV": -12.6}, "Pd 4d": {"electrons_per_atom": 9.4, "centre_eV": -2.64, "lower_mark_eV": -4.5, "upper_mark_eV": -1.1}, "Pt 5d": {"electrons_per_atom": 9.2, "centre_eV": -2.31, "lower_mark_eV": -4.1, "upper_mark_eV": -0.8}, "P 3p": {"electrons_per_atom": 3.5, "centre_eV": -4.67, "lower_mark_eV": -6.6, "upper_mark_eV": -0.8}}, "states_at_the_fermi_level_per_eV_per_atom": 0.41, "mean_states_per_eV_per_atom_in_ranges_from_the_fermi_level": {"−1.5 to 0 eV": 1.04, "−0.3 to 0 eV": 0.4, "0 to 0.3 eV": 0.35, "0 to 1.5 eV": 0.3}, "shares_at_the_fermi_level_percent": {"Pd 4d": 38, "P 3p": 17, "Ba 5d": 9, "Pt 5d": 9, "the rest": 27}, "states_at_the_fermi_level_per_eV_per_atom_of_its_element": {"Ba 5d": 0.19, "Pd 4d": 0.26, "Pt 5d": 0.35, "P 3p": 0.7}}, "structure": {"cell": {"a": 11.535, "b": 5.62, "c": 8.186, "beta": 126.81}, "sites": [["Ba", "4i", 0.2783, 0, 0.8309], ["Pd", "4i", 0.2543, 0, 0.3768], ["Pd", "8j", 0.0241, 0.2441, 0.3031], ["Pt", "2a", 0, 0, 0], ["P", "2d", 0, 0.5, 0.5]], "relaxed_in": "r²SCAN", "starting_structure": "a calculated one from the Alexandria database"}, "ground_state": {"method": "r²SCAN", "program": "our DFT code", "energy_above_hull_meV_per_atom": 41, "magnetic_order": "none"}, "notes_on_the_results": {"notes": ["Within 1.5 eV of the Fermi level the density of states, per eV and atom and averaged over about 0.1 eV, is highest (1.95) at −1.40 eV. Within 1.5 eV of the Fermi level it is lowest (0.19) at +1.10 eV."]}, "run_times": {"this_property": ["Our DFT code, r²SCAN single point with density of states, 2 runs (10 atoms, 8×8×8 k-mesh, 14×14×14 k-mesh for the density of states): 78 to 83 s each on 16 vCPUs (AMD EPYC).", "Of these, the runs added for the analysis of the shells (methods run: r²SCAN) used 22 vCPU-minutes.", "Of these, the runs added for the analysis of the Fermi level (methods run: r²SCAN) used 21 vCPU-minutes.", "A calculation may also rest on runs that weren't added for it."]}}